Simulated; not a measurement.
{"formula": "TaNb6Ir", "space_group": "Pm-3", "property": "relaxed structure and formation energy", "method": {"name": "r²SCAN", "program": "dft", "known_error": "On alloys and other crystals with few anions or none in our tests, it missed measured formation enthalpies by 0.05 eV per atom and volumes by 1.5% on average. Its competing phases and elements may have used any of our builds. Put on one zero, their energies agreed within 0.13 meV per atom in nine of ten, but about one magnetic run in fifty ended in another state."}, "notes": ["A learned potential took the relaxation's first steps, and DFT finished it. No distortion of lower symmetry was looked for, except any that an order of spins or orbitals brings, so the crystal may be unstable against one.", "The values with spin–orbit coupling rest on a further run, with no atom moved. All the others leave it out.", "The hull is built from a list of measured and predicted phases of these elements, in the same method. Most of those were relaxed by a learned potential and then loosely by DFT, which in a few left the potential's cell as it was.", "In our tests the cohesive energies of 22 transition metals missed by 0.4 eV per atom on average, and a compound carries its elements' errors in proportion.", "The states at the Fermi level are averaged over about 0.1 eV.", "The formation energy is relative to bcc Ta, bcc Nb and fcc Ir.", "Our list of phases has no other structure of this formula, so none was compared."], "values": {"formation_energy_eV_per_atom": -0.225, "energy_above_hull_meV_per_atom": 31, "cohesive_energy_eV_per_atom": 6.93, "band_gap_eV": 0.0, "states_at_fermi_level_per_eV_per_atom": 1.0, "unenhanced_sommerfeld_coefficient_mJ_per_K2_per_mol_of_atoms": 2.35, "density_g_per_cm3": 10.92, "volume_Å3_per_atom": 17.7, "magnetic_order": "none", "formation_energy_with_spin_orbit_eV_per_atom": -0.234, "band_gap_with_spin_orbit_eV": 0.0, "states_at_fermi_level_with_spin_orbit_per_eV_per_atom": 1.01, "dimensions_of_bonding": 3, "is_polar": false, "nearest_neighbours_Å": {"Nb–Nb": 2.57, "Nb–Ir": 2.91, "Ta–Nb": 2.92}, "neighbours": {"Ta": "12 Nb at 2.92 Å [icosahedron]", "Nb": "10 Nb (1 at 2.57, 1 at 2.64 and 8 at 3.19 Å), 2 Ir at 2.91 Å and 2 Ta at 2.92 Å", "Ir": "12 Nb at 2.91 Å [icosahedron]"}, "lowest_mixture_of_other_formulas": [{"formula": "Nb15Ir", "space_group": "Pm-3m", "share_of_atoms": 0.667, "formation_energy_eV_per_atom": -0.126, "structure_is_from": "our own calculations"}, {"formula": "Ta2NbIr", "space_group": "Ama2", "share_of_atoms": 0.167, "formation_energy_eV_per_atom": -0.525, "structure_is_from": "OQMD"}, {"formula": "TaNb2Ir", "space_group": "Ama2", "share_of_atoms": 0.167, "formation_energy_eV_per_atom": -0.507, "structure_is_from": "OQMD"}], "energy_above_that_mixture_meV_per_atom": 31}, "structure": {"cell": {"a": 5.212}, "sites": [["Ta", "1a", 0, 0, 0], ["Nb", "6f", 0.2536, 0, 0.5], ["Ir", "1b", 0.5, 0.5, 0.5]], "relaxed_in": "r²SCAN", "before_relaxation": {"source": "a calculated one from the Alexandria database", "space_group": "Pm-3", "cell": {"a": 5.236}, "sites": [["Ta", "1a", 0, 0, 0], ["Nb", "6f", 0.2528, 0, 0.5], ["Ir", "1b", 0.5, 0.5, 0.5]]}}, "notes_on_the_results": {"notes": ["No lower state came from starting with parallel or opposed spins."]}, "run_times": {"relaxation_and_ground_state": ["The learned potential PET-MAD, first guess at the structure, which DFT may not use (8 atoms): 14 s on 4 vCPUs (Intel Xeon).", "r²SCAN single point, 10 runs (8 atoms): from 9 s (250 k-points, light settings) to 35 s (250 k-points, spin-polarised, light settings) on 4 vCPUs (Intel Xeon), summing to 2.8 min.", "r²SCAN relaxation (8 atoms, 250 k-points, 4 steps): 30 s on 4 vCPUs (Intel Xeon).", "r²SCAN single point with band energies (8 atoms, 432 k-points, bands at 100 k-points): 22 s on 4 vCPUs (Intel Xeon).", "r²SCAN single point with density of states (8 atoms, 128 k-points, 1,024-point k-mesh for the density of states): 15 s on 4 vCPUs (Intel Xeon).", "r²SCAN+SOC single point with density of states (8 atoms, 128 k-points, 1,024-point k-mesh for the density of states): 9 s on 16 vCPUs (AMD EPYC).", "Together these used 19 vCPU-minutes."]}}